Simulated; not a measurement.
{"step": "AlH2* → AlH* + H*", "face": "Mo(110)", "about": "Part of a network of reactions for the thermal atomic layer deposition of Mo on itself. The slab was cut from the crystal at rev-vdW-DF2's lattice (a = 3.149 Å), and is 6.7 Å thick, with its lowest 50% of atoms held. In rev-vdW-DF2's tests of this slab with Cl, CO and an adatom, a finer k-mesh than the energies' moved an energy of adsorption by up to 0.03 eV (1.5%), a wider cell (where the site was the same) by 0.02 eV (0.8%), and more held layers by 0.02 eV (0.9%), where the percentages are of those energies' mean size. ", "method": "Plane-wave PAW DFT in our DFT code. rev-vdW-DF2 made the structures and vibrations, from starts that learned potentials proposed, and r²SCAN+rVV10, optB88-vdW and RPBE are single points on those structures. optB88-vdW is close kin to rev-vdW-DF2, so their agreement shows little, and RPBE has no dispersion, so it binds large fragments too weakly. A star marks what is adsorbed. Each fragment is alone in its cell on a clean face, where a film that grows is crowded and rough. Energies are electronic, with no zero-point energy unless they say so. The slab is Mo64, with its lowest 32 atoms held, in a cell of 1.12 nm² by 22.5 Å, with a dipole correction. Its k-mesh is 2×2 shifted for structures and 3×3 for energies, which are extrapolated from a Gaussian smearing of 0.2 eV. Each energy had a search for lower electronic states. rev-vdW-DF2's also tested for a magnet, and the other methods have spin only where it found one. Wavenumbers are with the slab held still, so by the reduced mass the stretch of a bond to one of its atoms is too low, by up to about half where that atom is much the lighter. Reactants and products are each at their lowest found, and apart, from runs that aren't among those timed here. Atoms count as bonded within 1.22 times the sum of their covalent radii plus 0.1 Å, and hollows of different stacking aren't told apart.", "search": "The learned potential PET-MAD began 18 scans and 40 guesses with the bonds half made, and refined the lowest, which it also tried at 24 other places. Another learned potential climbed from 32 copies of the lowest tops. DFT tried 3 of the lowest paths, and a lower one may exist. Moves between sites and conformers are taken to be faster than the step. One calculator jumped between all these structures, which is the likely cause of any warning on its trajectory's energy.", "known_errors": ["Against 15 barriers of small molecules on Ru, Rh, Ir and NiAl, derived from measurements (three are those of functionals that match molecular beams, one of them RPBE), the mean absolute error was 0.41 eV (46% of the mean size) in rev-vdW-DF2, 0.50 (55%) in r²SCAN+rVV10, 0.35 (39%) in optB88-vdW and 0.16 (18%) in RPBE. On average rev-vdW-DF2 put the 7 from the gas 0.56 eV (77%) too low, the 5 splittings on the surface 0.29 eV (31%) too low and the 3 recombinations 0.28 eV (22%) too high. In rev-vdW-DF2, 29 differences between them of over 0.2 eV (0.87 on average) were 58% off, and 86% had the right sign. So rev-vdW-DF2 missed our pass mark (0.2 eV and 25%, with differences under 50% off and 85% right in sign). RPBE met it. Trends between faces are barely tested. No measured case had a halogen, a precursor or a large ligand, or was on Mo or a silicide.", "In all 26 whole reactions that were checked against tabulated enthalpies (of metal halides, carbonyls and RuO₄), all four methods put the way from the gaseous precursor to the film too far uphill, by a mean 1.6 to 1.9 eV a molecule (47% to 57% of the mean size). Their spread doesn't show this error, and how it's shared among the steps is unknown.", "A random 162 steps were searched again on PET-MAD alone, about three times as hard and from another seed. In rev-vdW-DF2 its top was over 0.1 eV lower (about 14% of a typical barrier) in 24, and that much higher in 11. Only 10 of the lower ones were converged saddles that lead to the products, and those were at most 0.5 eV lower.", "As a test of the program alone, VASP made r²SCAN+rVV10 single points on the same structures for 1099 steps of smaller fragments without spin. Its barriers differed from our DFT code's by a mean 0.004 eV (0.6% of their mean size), and by at most 0.03."], "outcome": "On the lowest proposed path DFT found no saddle, and its start relaxed straight to the products. The top is no stationary point: DFT relaxed it with its reacting coordinates held where PET-MAD's path was highest, and with springs on any other bond within the adsorbate that was about to part.", "top_above_the_reactants_eV": {"rev-vdW-DF2": -0.04, "r²SCAN+rVV10": -0.07, "optB88-vdW": -0.01, "RPBE": -0.02, "range": "0.06 eV, of values near zero (0.06 eV without RPBE)"}, "reaction_energy_eV": {"rev-vdW-DF2": -0.22, "r²SCAN+rVV10": -0.23, "optB88-vdW": -0.15, "RPBE": -0.08, "range": "0.15 eV, 88% of their mean size (0.08 eV without RPBE)", "signs": "agree"}, "rates": {"about": "By transition-state theory, at kT/h over the highest in free energy of the top and the two sides, with no tunnelling, diffusion or count of equivalent paths. Where two fragments meet, a constant is per site, and is to be multiplied by both coverages. The adsorbate's atoms vibrate harmonically on a rigid slab, with imaginary modes and those under 50 cm⁻¹ raised to that, which understates the entropy of what is loosely bound.", "°C": [200, 300, 400], "forward": {"rev-vdW-DF2_zero_point_change_to_the_top_eV": -0.05, "rev-vdW-DF2_prefactor_over_the_top_at_300_°C_per_s": "2.8e+12", "log10_rate_constant_per_s": {"rev-vdW-DF2": [13.0, 13.1, 13.1], "r²SCAN+rVV10": [13.0, 13.1, 13.1], "optB88-vdW": [13.0, 12.9, 12.9], "RPBE": [13.0, 13.0, 12.9], "range": [0.0, 0.2, 0.2], "range_without_RPBE": [0.0, 0.2, 0.2]}}, "backward": {"rev-vdW-DF2_zero_point_change_to_the_top_eV": -0.03, "rev-vdW-DF2_prefactor_over_the_top_at_300_°C_per_s": "5.1e+12", "log10_rate_constant_per_s": {"rev-vdW-DF2": [10.8, 11.3, 11.7], "r²SCAN+rVV10": [10.7, 11.3, 11.7], "optB88-vdW": [11.5, 11.7, 11.9], "RPBE": [12.3, 12.5, 12.6], "range": [1.6, 1.2, 0.9], "range_without_RPBE": [0.8, 0.4, 0.2]}}}, "in_rev-vdW-DF2": {"apart": {"AlH2*": "Al to 4 Mo; H to 1 Mo", "AlH*": "Al to 4 Mo; H to 1 Mo", "H*": "H to 3 Mo"}, "along_the_path": {"top": {"eV_against_the_top_on_the_structures_mesh": 0.0, "parting_Al1–H3_Å": 2.19, "bonded": "Al to 4 Mo; H to 2 Mo"}, "after": {"eV_against_the_top_on_the_structures_mesh": -0.03, "parting_Al1–H3_Å": 2.56, "bonded": "Al to 4 Mo; H to 3 Mo"}}, "at_the_top": {"bonds_to_the_slab_Å": {"Al1–Mo(s)": [2.63, 2.64, 2.95, 3.04], "H3–Mo(s)": [1.9, 2.08]}, "own_bonds_Å": {"Al1–H2": 1.59}, "bader_charge_e": 0.08, "bader_charges_e": {"Al1": 1.28, "H2": -0.69, "H3": -0.51}, "work_function_eV": {"clean": 4.84, "with_it": 4.98}, "d_band_centre_of_the_bonded_atoms_when_clean_eV": -0.21, "largest_move_of_a_slab_atom_Å": 0.07, "wavenumbers_cm-1": "103 129 173 290 374 414 698 1292 1854", "structure_Å": "Al1 0.00 0.00 2.06; H2 -0.17 0.02 3.64; H3 -2.01 -0.38 1.27; Mo(s) 1.76 -1.27 0.06; Mo(s) 0.89 1.33 -0.02; Mo(s) -0.97 -1.33 0.00; Mo(s) -1.88 1.30 0.06"}}, "notes": ["Another path has a saddle in rev-vdW-DF2, at +0.38 eV from this top.", "In rev-vdW-DF2, r²SCAN+rVV10 the top lies below the reactants or the products, so the barrier is only the rise to the higher of those."], "run_times": ["a search for a fragment's poses with the learned potential PET-MAD (67 atoms): 133 s on 16 vCPUs (Intel Xeon).", "a search for a step's saddles with the learned potential PET-MAD (67 atoms): 293 s on 16 vCPUs (AMD EPYC).", "rev-vdW-DF2 search for a saddle and its ends in our DFT code, with the learned potential PET-MAD choosing the steps, 2 runs (67 atoms): 224 to 461 s each on 16 vCPUs (AMD EPYC).", "rev-vdW-DF2 relaxation of a slab in our DFT code (64 atoms): 29 s on 16 vCPUs (AMD EPYC).", "rev-vdW-DF2 single point on a slab in our DFT code, with a search for lower electronic states, 3 runs (64 to 67 atoms): 19 to 531 s each on 16 vCPUs (AMD EPYC).", "r²SCAN+rVV10 single point on a slab in our DFT code, with a search for lower electronic states, 2 runs (64 to 67 atoms): 123 to 206 s each on 16 vCPUs (AMD EPYC, Intel Xeon).", "optB88-vdW single point on a slab in our DFT code, with a search for lower electronic states, 2 runs (64 to 67 atoms): 37 to 38 s each on 16 vCPUs (AMD EPYC).", "RPBE single point on a slab in our DFT code, with a search for lower electronic states, 2 runs (64 to 67 atoms): 32 to 78 s each on 16 vCPUs (AMD EPYC, Intel Xeon).", "searches for saddles and their ends with a learned potential, and not DFT (67 atoms): 34 s on one shared H100.", "rev-vdW-DF2 force constants of an adsorbate by finite differences in our DFT code (67 atoms): 192 s on 16 vCPUs (AMD EPYC)."]}